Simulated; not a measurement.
{"formula": "Tl5PaS4", "space_group": "C2/m", "property": "magnetic ground state among collinear orders", "method": {"name": "r²SCAN+rVV10", "program": "dft", "known_error": "On compounds of Ce, Yb and the actinides in our tests, it told rightly whether a magnet has a net moment or is an antiferromagnet in 29 of 41, and gave moments to 30 of 43 that have no magnetic order. Its competing phases and elements may have used any of our builds. Put on one zero, their energies agreed within 0.13 meV per atom in nine of ten, but about one magnetic run in fifty ended in another state."}, "notes": ["The moments are spins alone, and a site's is that within a sphere whose radius is about 0.4 of its atom's shortest bond.", "The values with spin–orbit coupling rest on a further run, with no atom moved and the spins started along c. All the others leave it out.", "Few compounds of Pa have been made, so a missing competing phase is likelier than usual.", "A partly filled 5f shell has several states in r²SCAN, and a calculation can end in one that is up to 0.1 eV per atom above the lowest, with another gap and another ranking of the magnetic orders.", "The moments on protactinium are the spins alone, without the orbital moment, which opposes the spin and is usually as large or larger. The real moments on protactinium, and their order, may be quite different, or they may vanish.", "r²SCAN puts the filled 5f levels of protactinium too high and the empty ones too low, which can close a gap.", "r²SCAN+rVV10 can give a metal moments that are too large, or that the real one lacks, and can choose the wrong order."], "caution": "Some of these results are doubtful; see the notes after them.", "values": {"magnetic_order": "antiferromagnetic", "kind_of_order_is_decided_in_this_method": false, "net_moment_μB_per_formula_unit": 0.0, "site_moments_μB": {"Pa": [0.91, -0.91]}, "with_spin_orbit": {"sizes_of_spin_moments_μB": {"Pa": 0.78}}, "without_it_on_the_same_k_points": {"sizes_of_spin_moments_μB": {"Pa": 0.91}}, "list_of_orders": [{"order": "spins opposed in all of the Pa–Pa pairs at 4.12 Å, all at 8.40 Å and half at 9.16 Å", "energy_meV_per_magnetic_atom": -58}, {"order": "the ground state's order (spins opposed in all of the Pa–Pa pairs at 4.12 Å, none at 8.40 Å and half at 9.16 Å)", "energy_meV_per_magnetic_atom": -56}, {"order": "parallel spins", "energy_meV_per_magnetic_atom": 0}, {"order": "spins opposed in none of the Pa–Pa pairs at 4.12 Å, all at 8.40 Å and none at 9.16 Å", "energy_meV_per_magnetic_atom": 1.2}]}, "structure": {"cell": {"a": 17.859, "b": 4.12, "c": 8.405, "beta": 113.32}, "sites": [["Tl", "2a", 0, 0, 0], ["Tl", "4i", 0.2919, 0, 0.1855], ["Tl", "4i", 0.3541, 0, 0.7311], ["Pa", "2c", 0, 0, 0.5], ["S", "4i", 0.1592, 0, 0.5438], ["S", "4i", 0.4664, 0, 0.2615]], "relaxed_in": "r²SCAN+rVV10", "starting_structure": "a calculated one from the Alexandria database"}, "ground_state": {"method": "r²SCAN+rVV10", "program": "dft", "energy_above_hull_meV_per_atom": 73}, "notes_on_the_results": {"notes": ["By their coarse meshes of k-points, the list's energies can be several meV off.", "The crystal's relaxation moved far from the starting structure.", "The magnetic order is undecided, since the lowest states are too close to rank with confidence. One of them has a net moment of 0.9 μB per formula unit, and the values are for another. Spins are opposed in all of the Pa–Pa pairs at 4.12 Å. The spins form alternating (110) layers, 4.0 Å apart.", "This is the lowest state found from 17 collinear starts. The list's distances and energies, per Pa, are from rougher runs with fewer k-points, on one structure close to the final one. With the two compared states relaxed and with the full k-points, this state lies 2.9 meV per Pa below parallel spins. The order that is lowest in the list ends 0.6 meV per Pa above this one. The list leaves out further states, from +1.8 up.", "Spin–orbit coupling takes the ground state's density of states at the Fermi level from 0.23 to 0.31 per eV per atom."]}}